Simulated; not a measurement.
{"material": "amorphous CaSiO₃ on GaN", "family": "amorphous insulators on GaN and silicon carbide", "design": {"channel": "GaN", "host": "Si", "guest": "Ca", "share": 0.5, "nitrogen": 0}, "what": "one periodic stack of amorphous CaSiO₃ and GaN(0001), with two interfaces", "formula": "Ca24Ga120H18N120O81Si24", "method": "Quenched from the melt with the learned potential PET-MAD, and partly relaxed in r²SCAN with the channel's inner planes held. The barriers use this stack's line-up, HSE06 edges for the channel, and dielectric-dependent PBE0 edges for the vibrating glass. The channel is two mirrored halves, whose backs are capped with hydrogen and face each other across a gap.", "check_against_measurements": {"summary": "Barriers for holes were compared with 18 photoemission values from three groups, mostly of simple oxides on GaN. A change of insulator within one group's values was 0.63 eV off, against 1.03 eV for predicting no change, but among the metal oxides alone it was hardly better than predicting no change. Barriers for electrons failed the same check (1.6 eV off, no better than no change), and oxynitrides, the interface's own dipole and the other properties are unchecked.", "properties": {"barrier for holes": {"bar": "missed, with an error in a change of 0.63 eV, where 0.5 was allowed and predicting no change gives 1.03", "least_change_taken_as_resolved": "0.65 eV"}}, "failed": {"barrier for electrons": "an error in a change of 1.63 eV, against a bar of 0.50 and 1.60 for predicting no change"}}, "known_limit": "Against 12 measured cases on GaN and SiC, ten of this method's conduction edges were within about 0.8 eV, as often high as low. MgO's was about 3 eV too low, and that of an oxide of Al and Ti 1.5 eV too high. So a change in the barrier for electrons between insulators was no better than predicting none.", "caveats": ["By our own rule, a cell is partly crystallised if its cations' strongest Bragg peak is over half a perfect crystal's. Glassy ones have 0.15 to 0.4 of it, and some lie between.", "The hybrid's gaps of these glasses can miss those of real films by about 2 eV either way. Silica's is 9.9 eV against a measured 8.9 (Afanas'ev and Stesmans, 2000), and MgO's barriers on GaN are 2.3 eV for holes and 0.1 for electrons, against a measured 1.2 and 2.8 (Supardan and colleagues, 2019)."], "against_photoemission": "This very pair wasn't compared. In the check's SiO₂ on GaN, the barrier for holes is within 0.1 eV of the median of 2 series of measurements (whose values span 1.2 eV). This design may miss by another amount.", "quench_ps": 13.8, "partly_crystallised": false, "strongest_bragg_peak_of_the_cations": 0.211, "barriers_ev": {"electrons": 3.11, "holes": 1.075}, "r2scan_gap_at_one_k_point_ev": 1.873, "largest_force_left_ev_angstrom": 0.057, "structure_from_learned_potential": {"lattice_angstrom": [[9.567, 5.524, 0.0], [-9.567, 5.524, 0.0], [0.0, 0.0, 48.003]], "sites_fractional": [["Ga", 0.0046, 0.5046, 0.5889], ["Ga", 0.1687, 0.8325, 0.5833], ["Ga", 0.0061, 0.9984, 0.5834], ["Ga", 0.1726, 0.337, 0.5848], ["Ga", 0.3363, 0.665, 0.586], ["Ga", 0.3355, 0.1669, 0.5848], ["Ga", 0.5058, 0.5039, 0.5832], ["Ga", 0.6756, 0.8379, 0.5869], ["Ga", 0.5015, 0.0007, 0.5837], ["Ga", 0.6666, 0.3309, 0.5843], ["Ga", 0.8361, 0.6682, 0.5799], ["Ga", 0.8399, 0.1669, 0.5834], ["N", 0.1715, 0.6656, 0.5721], ["N", 0.3346, 0.0006, 0.5706], ["N", 0.1705, 0.1693, 0.5718], ["N", 0.3371, 0.5022, 0.5707], ["N", 0.5047, 0.8331, 0.5733], ["N", 0.502, 0.3346, 0.5712], ["N", 0.668, 0.6717, 0.5704], ["N", 0.8386, 0.9991, 0.5712], ["N", 0.6713, 0.1661, 0.5709], ["N", 0.8347, 0.497, 0.5718], ["N", 0.0056, 0.8349, 0.5685], ["N", 0.0054, 0.3375, 0.5724], ["Ga", 0.167, 0.6657, 0.5311], ["Ga", 0.333, 1.0, 0.5302], ["Ga", 0.1674, 0.1673, 0.5306], ["Ga", 0.3335, 0.5005, 0.5303], ["Ga", 0.5006, 0.8326, 0.5313], ["Ga", 0.5002, 0.3334, 0.5304], ["Ga", 0.6662, 0.6679, 0.53], ["Ga", 0.8336, 0.9991, 0.5304], ["Ga", 0.6673, 0.1666, 0.5303], ["Ga", 0.8341, 0.4986, 0.5307], ["Ga", 0.0014, 0.8343, 0.5291], ["Ga", 0.0012, 0.3349, 0.5312], ["N", 0.0, 0.5, 0.5171], ["N", 0.1667, 0.8333, 0.5171], ["N", 0.0, 0.0, 0.5171], ["N", 0.1667, 0.3333, 0.5171], ["N", 0.3333, 0.6667, 0.5171], ["N", 0.3333, 0.1667, 0.5171], ["N", 0.5, 0.5, 0.5171], ["N", 0.6667, 0.8333, 0.5171], ["N", 0.5, 0.0, 0.5171], ["N", 0.6667, 0.3333, 0.5171], ["N", 0.8333, 0.6667, 0.5171], ["N", 0.8333, 0.1667, 0.5171], ["Ga", 0.0, 0.5, 0.4763], ["Ga", 0.1667, 0.8333, 0.4763], ["Ga", 0.0, 0.0, 0.4763], ["Ga", 0.1667, 0.3333, 0.4763], ["Ga", 0.3333, 0.6667, 0.4763], ["Ga", 0.3333, 0.1667, 0.4763], ["Ga", 0.5, 0.5, 0.4763], ["Ga", 0.6667, 0.8333, 0.4763], ["Ga", 0.5, 0.0, 0.4763], ["Ga", 0.6667, 0.3333, 0.4763], ["Ga", 0.8333, 0.6667, 0.4763], ["Ga", 0.8333, 0.1667, 0.4763], ["N", 0.1667, 0.6667, 0.4629], ["N", 0.3333, 1.0, 0.4629], ["N", 0.1667, 0.1667, 0.4629], ["N", 0.3333, 0.5, 0.4629], ["N", 0.5, 0.8333, 0.4629], ["N", 0.5, 0.3333, 0.4629], ["N", 0.6667, 0.6667, 0.4629], ["N", 0.8333, 1.0, 0.4629], ["N", 0.6667, 0.1667, 0.4629], ["N", 0.8333, 0.5, 0.4629], ["N", 0.0, 0.8333, 0.4629], ["N", 1.0, 0.3333, 0.4629], ["Ga", 0.1667, 0.6667, 0.4222], ["Ga", 0.3333, 1.0, 0.4222], ["Ga", 0.1667, 0.1667, 0.4222], ["Ga", 0.3333, 0.5, 0.4222], ["Ga", 0.5, 0.8333, 0.4222], ["Ga", 0.5, 0.3333, 0.4222], ["Ga", 0.6667, 0.6667, 0.4222], ["Ga", 0.8333, 1.0, 0.4222], ["Ga", 0.6667, 0.1667, 0.4222], ["Ga", 0.8333, 0.5, 0.4222], ["Ga", 0.0, 0.8333, 0.4222], ["Ga", 1.0, 0.3333, 0.4222], ["N", 0.0, 0.5, 0.4088], ["N", 0.1667, 0.8333, 0.4088], ["N", 0.0, 0.0, 0.4088], ["N", 0.1667, 0.3333, 0.4088], ["N", 0.3333, 0.6667, 0.4088], ["N", 0.3333, 0.1667, 0.4088], ["N", 0.5, 0.5, 0.4088], ["N", 0.6667, 0.8333, 0.4088], ["N", 0.5, 0.0, 0.4088], ["N", 0.6667, 0.3333, 0.4088], ["N", 0.8333, 0.6667, 0.4088], ["N", 0.8333, 0.1667, 0.4088], ["Ga", 0.0, 0.5, 0.3681], ["Ga", 0.1667, 0.8333, 0.3681], ["Ga", 0.0, 0.0, 0.3681], ["Ga", 0.1667, 0.3333, 0.3681], ["Ga", 0.3333, 0.6667, 0.3681], ["Ga", 0.3333, 0.1667, 0.3681], ["Ga", 0.5, 0.5, 0.3681], ["Ga", 0.6667, 0.8333, 0.3681], ["Ga", 0.5, 0.0, 0.3681], ["Ga", 0.6667, 0.3333, 0.3681], ["Ga", 0.8333, 0.6667, 0.3681], ["Ga", 0.8333, 0.1667, 0.3681], ["N", 0.1667, 0.6667, 0.3547], ["N", 0.3333, 1.0, 0.3547], ["N", 0.1667, 0.1667, 0.3547], ["N", 0.3333, 0.5, 0.3547], ["N", 0.5, 0.8333, 0.3547], ["N", 0.5, 0.3333, 0.3547], ["N", 0.6667, 0.6667, 0.3547], ["N", 0.8333, 1.0, 0.3547], ["N", 0.6667, 0.1667, 0.3547], ["N", 0.8333, 0.5, 0.3547], ["N", 0.0, 0.8333, 0.3547], ["N", 1.0, 0.3333, 0.3547], ["H", 0.3333, 1.0, 0.3335], ["H", 0.1667, 0.1667, 0.3335], ["H", 0.3333, 0.5, 0.3335], ["H", 0.5, 0.8333, 0.3335], ["H", 0.6667, 0.6667, 0.3335], ["H", 0.6667, 0.1667, 0.3335], ["H", 0.8333, 0.5, 0.3335], ["H", 0.0, 0.8333, 0.3335], ["H", 1.0, 0.3333, 0.3335], ["Ga", 0.9986, 0.4931, 0.0037], ["Ga", 0.1655, 0.831, 0.9994], ["Ga", 0.9923, 0.9908, 0.9989], ["Ga", 0.1663, 0.3348, 0.9995], ["Ga", 0.337, 0.6656, 0.0005], ["Ga", 0.3309, 0.1604, 0.998], ["Ga", 0.4984, 0.4969, 0.9995], ["Ga", 0.6668, 0.8311, 0.0009], ["Ga", 0.4976, 0.9972, 0.9997], ["Ga", 0.6626, 0.3272, 0.0014], ["Ga", 0.8374, 0.6615, 0.0003], ["Ga", 0.8277, 0.1611, 0.0006], ["N", 0.1673, 0.6639, 0.0125], ["N", 0.3305, 0.997, 0.0139], ["N", 0.1628, 0.1625, 0.0104], ["N", 0.3335, 0.4972, 0.014], ["N", 0.5029, 0.8341, 0.0138], ["N", 0.4951, 0.3291, 0.0123], ["N", 0.669, 0.6633, 0.0124], ["N", 0.8312, 0.9963, 0.0138], ["N", 0.6625, 0.1624, 0.0139], ["N", 0.8312, 0.4935, 0.015], ["N", 0.0, 0.8298, 0.0134], ["N", 0.9971, 0.3252, 0.0142], ["Ga", 0.1676, 0.6675, 0.054], ["Ga", 0.3332, 0.0, 0.0539], ["Ga", 0.1664, 0.1659, 0.0528], ["Ga", 0.3335, 0.4996, 0.0542], ["Ga", 0.5008, 0.8343, 0.0542], ["Ga", 0.4988, 0.3325, 0.0536], ["Ga", 0.6671, 0.6661, 0.0537], ["Ga", 0.8333, 0.9995, 0.0542], ["Ga", 0.6659, 0.1658, 0.0543], ["Ga", 0.8326, 0.4993, 0.0549], ["Ga", 0.0004, 0.8331, 0.0539], ["Ga", 0.9997, 0.3314, 0.0546], ["N", 0.0, 0.5, 0.0674], ["N", 0.1667, 0.8333, 0.0674], ["N", 0.0, 0.0, 0.0674], ["N", 0.1667, 0.3333, 0.0674], ["N", 0.3333, 0.6667, 0.0674], ["N", 0.3333, 0.1667, 0.0674], ["N", 0.5, 0.5, 0.0674], ["N", 0.6667, 0.8333, 0.0674], ["N", 0.5, 0.0, 0.0674], ["N", 0.6667, 0.3333, 0.0674], ["N", 0.8333, 0.6667, 0.0674], ["N", 0.8333, 0.1667, 0.0674], ["Ga", 0.0, 0.5, 0.1082], ["Ga", 0.1667, 0.8333, 0.1082], ["Ga", 0.0, 0.0, 0.1082], ["Ga", 0.1667, 0.3333, 0.1082], ["Ga", 0.3333, 0.6667, 0.1082], ["Ga", 0.3333, 0.1667, 0.1082], ["Ga", 0.5, 0.5, 0.1082], ["Ga", 0.6667, 0.8333, 0.1082], ["Ga", 0.5, 0.0, 0.1082], ["Ga", 0.6667, 0.3333, 0.1082], ["Ga", 0.8333, 0.6667, 0.1082], ["Ga", 0.8333, 0.1667, 0.1082], ["N", 0.1667, 0.6667, 0.1215], ["N", 0.3333, 1.0, 0.1215], ["N", 0.1667, 0.1667, 0.1215], ["N", 0.3333, 0.5, 0.1215], ["N", 0.5, 0.8333, 0.1215], ["N", 0.5, 0.3333, 0.1215], ["N", 0.6667, 0.6667, 0.1215], ["N", 0.8333, 1.0, 0.1215], ["N", 0.6667, 0.1667, 0.1215], ["N", 0.8333, 0.5, 0.1215], ["N", 0.0, 0.8333, 0.1215], ["N", 1.0, 0.3333, 0.1215], ["Ga", 0.1667, 0.6667, 0.1623], ["Ga", 0.3333, 1.0, 0.1623], ["Ga", 0.1667, 0.1667, 0.1623], ["Ga", 0.3333, 0.5, 0.1623], ["Ga", 0.5, 0.8333, 0.1623], ["Ga", 0.5, 0.3333, 0.1623], ["Ga", 0.6667, 0.6667, 0.1623], ["Ga", 0.8333, 1.0, 0.1623], ["Ga", 0.6667, 0.1667, 0.1623], ["Ga", 0.8333, 0.5, 0.1623], ["Ga", 0.0, 0.8333, 0.1623], ["Ga", 1.0, 0.3333, 0.1623], ["N", 0.0, 0.5, 0.1756], ["N", 0.1667, 0.8333, 0.1756], ["N", 0.0, 0.0, 0.1756], ["N", 0.1667, 0.3333, 0.1756], ["N", 0.3333, 0.6667, 0.1756], ["N", 0.3333, 0.1667, 0.1756], ["N", 0.5, 0.5, 0.1756], ["N", 0.6667, 0.8333, 0.1756], ["N", 0.5, 0.0, 0.1756], ["N", 0.6667, 0.3333, 0.1756], ["N", 0.8333, 0.6667, 0.1756], ["N", 0.8333, 0.1667, 0.1756], ["Ga", 0.0, 0.5, 0.2164], ["Ga", 0.1667, 0.8333, 0.2164], ["Ga", 0.0, 0.0, 0.2164], ["Ga", 0.1667, 0.3333, 0.2164], ["Ga", 0.3333, 0.6667, 0.2164], ["Ga", 0.3333, 0.1667, 0.2164], ["Ga", 0.5, 0.5, 0.2164], ["Ga", 0.6667, 0.8333, 0.2164], ["Ga", 0.5, 0.0, 0.2164], ["Ga", 0.6667, 0.3333, 0.2164], ["Ga", 0.8333, 0.6667, 0.2164], ["Ga", 0.8333, 0.1667, 0.2164], ["N", 0.1667, 0.6667, 0.2298], ["N", 0.3333, 1.0, 0.2298], ["N", 0.1667, 0.1667, 0.2298], ["N", 0.3333, 0.5, 0.2298], ["N", 0.5, 0.8333, 0.2298], ["N", 0.5, 0.3333, 0.2298], ["N", 0.6667, 0.6667, 0.2298], ["N", 0.8333, 1.0, 0.2298], ["N", 0.6667, 0.1667, 0.2298], ["N", 0.8333, 0.5, 0.2298], ["N", 0.0, 0.8333, 0.2298], ["N", 1.0, 0.3333, 0.2298], ["H", 0.3333, 1.0, 0.251], ["H", 0.1667, 0.1667, 0.251], ["H", 0.3333, 0.5, 0.251], ["H", 0.5, 0.8333, 0.251], ["H", 0.6667, 0.6667, 0.251], ["H", 0.6667, 0.1667, 0.251], ["H", 0.8333, 0.5, 0.251], ["H", 0.0, 0.8333, 0.251], ["H", 1.0, 0.3333, 0.251], ["Si", 0.6304, 0.9546, 0.7795], ["O", 0.7879, 0.9822, 0.7782], ["Ca", 0.361, 0.3047, 0.8425], ["O", 0.6477, 0.5385, 0.8447], ["O", 0.4285, 0.0326, 0.7175], ["Si", 0.4908, 0.1521, 0.6343], ["O", 0.0945, 0.2175, 0.7016], ["Si", 0.8156, 0.1416, 0.9309], ["O", 0.5413, 0.8424, 0.7556], ["O", 0.4682, 0.9951, 0.9622], ["O", 0.9722, 0.2787, 0.9255], ["Si", 0.9463, 0.0773, 0.6986], ["O", 0.9656, 0.538, 0.7404], ["O", 0.0923, 0.9606, 0.9], ["O", 0.1864, 0.389, 0.8217], ["Ca", 0.2933, 0.2234, 0.7295], ["O", 0.6902, 0.3242, 0.8648], ["O", 0.2563, 0.0913, 0.6889], ["O", 0.4971, 0.1483, 0.6681], ["O", 0.3344, 0.9794, 0.9161], ["O", 0.677, 0.332, 0.7963], ["O", 0.9573, 0.7733, 0.6625], ["Si", 0.7373, 0.689, 0.827], ["O", 0.4768, 0.7189, 0.854], ["Ca", 0.3764, 0.3851, 0.9135], ["O", 0.2476, 0.9304, 0.8632], ["O", 0.0667, 0.7752, 0.7143], ["O", 0.486, 0.0113, 0.6217], ["Si", 0.5972, 0.2409, 0.7687], ["O", 0.408, 0.4745, 0.7221], ["Ca", 0.1087, 0.6773, 0.6628], ["Si", 0.1117, 0.6666, 0.729], ["Si", 0.7127, 0.4799, 0.8697], ["O", 0.6841, 0.3467, 0.963], ["O", 0.3555, 0.1634, 0.6236], ["O", 0.877, 0.7707, 0.75], ["Ca", 0.6134, 0.1656, 0.8284], ["O", 0.9334, 0.9334, 0.9629], ["O", 0.2237, 0.3571, 0.6229], ["Si", 0.497, 0.6582, 0.9495], ["O", 0.3354, 0.1375, 0.9592], ["O", 0.8606, 0.6897, 0.809], ["O", 0.1205, 0.5244, 0.8608], ["O", 0.8793, 0.5939, 0.8713], ["Ca", 0.0138, 0.3679, 0.7211], ["Si", 0.0114, 0.8694, 0.7304], ["O", 0.2269, 0.7423, 0.7524], ["O", 0.4751, 0.6393, 0.9164], ["O", 0.6996, 0.8732, 0.6272], ["O", 0.8483, 0.3602, 0.6905], ["O", 0.8698, 0.6272, 0.9637], ["O", 0.8424, 0.4737, 0.9199], ["O", 0.6339, 0.2902, 0.6227], ["O", 0.9987, 0.5039, 0.6263], ["O", 0.1731, 0.8877, 0.8094], ["Ca", 0.9713, 0.9194, 0.7896], ["O", 0.6791, 0.0424, 0.6638], ["O", 0.7186, 0.1662, 0.9101], ["O", 0.5594, 0.8991, 0.8113], ["O", 0.6072, 0.6871, 0.8096], ["Si", 0.8107, 0.8774, 0.9403], ["O", 0.8196, 0.0017, 0.9202], ["O", 0.5548, 0.7166, 0.6913], ["Ca", 0.7246, 0.8502, 0.7336], ["Si", 0.4871, 0.5451, 0.6936], ["Si", 0.2431, 0.0076, 0.8327], ["Si", 0.0761, 0.421, 0.9429], ["Si", 0.253, 0.021, 0.8919], ["O", 0.1457, 0.5432, 0.9211], ["O", 0.1809, 0.4468, 0.7663], ["Ca", 0.5823, 0.2511, 0.913], ["O", 0.8252, 0.0816, 0.7162], ["Si", 0.3583, 0.5016, 0.6345], ["O", 0.0295, 0.9818, 0.6217], ["O", 0.969, 0.4535, 0.9644], ["O", 0.8448, 0.711, 0.6164], ["O", 0.3471, 0.641, 0.8031], ["O", 0.0634, 0.5363, 0.8044], ["O", 0.6931, 0.3093, 0.7416], ["O", 0.9438, 0.9332, 0.7083], ["O", 0.366, 0.4797, 0.6677], ["O", 0.1823, 0.854, 0.961], ["O", 0.5944, 0.0861, 0.7769], ["Ca", 0.4759, 0.8398, 0.6572], ["O", 0.3084, 0.8794, 0.6719], ["Ca", 0.3266, 0.9639, 0.7632], ["Si", 0.328, 0.9885, 0.9504], ["O", 0.4383, 0.2044, 0.7644], ["Ca", 0.977, 0.7293, 0.9176], ["Ca", 0.1743, 0.1654, 0.6543], ["O", 0.6561, 0.8005, 0.9592], ["Ca", 0.354, 0.6346, 0.7433], ["O", 0.4951, 0.5174, 0.9609], ["Ca", 0.6643, 0.1477, 0.706], ["Ca", 0.9725, 0.0277, 0.87], ["Ca", 0.9106, 0.378, 0.886], ["Ca", 0.6397, 0.6954, 0.8833], ["O", 0.508, 0.5303, 0.6216], ["O", 0.1296, 0.9925, 0.7499], ["O", 0.9151, 0.0472, 0.6645], ["O", 0.6021, 0.4646, 0.8946], ["Si", 0.1863, 0.501, 0.7975], ["O", 0.7904, 0.1255, 0.9638], ["O", 0.1702, 0.3817, 0.9624], ["Si", 0.8322, 0.4735, 0.9524], ["O", 0.6167, 0.5187, 0.6868], ["Si", 0.7856, 0.0262, 0.6439], ["Si", 0.9946, 0.8233, 0.6311], ["Si", 0.3581, 0.0259, 0.6879], ["Ca", 0.875, 0.5218, 0.7818], ["Ca", 0.7788, 0.4901, 0.7121], ["O", 0.402, 0.131, 0.8278], ["O", 0.8023, 0.8204, 0.8486], ["Ca", 0.8291, 0.3226, 0.6466], ["O", 0.3451, 0.6404, 0.6259], ["O", 0.127, 0.8083, 0.6207], ["Si", 0.493, 0.7327, 0.8207], ["O", 0.1496, 0.0828, 0.838], ["O", 0.166, 0.5984, 0.7054], ["O", 0.3528, 0.1896, 0.8891], ["O", 0.998, 0.2472, 0.8629], ["O", 0.2753, 0.4098, 0.8736], ["Ca", 0.7122, 0.6839, 0.6538], ["Si", 0.1402, 0.3888, 0.8547], ["Ca", 0.3103, 0.6462, 0.8884], ["O", 0.3826, 0.6854, 0.9638], ["O", 0.8555, 0.1553, 0.6217], ["O", 0.7975, 0.7637, 0.9185], ["Ca", 0.0591, 0.6797, 0.8371]]}, "structure_after_r2scan": {"lattice_angstrom": [[9.567, 5.524, 0.0], [-9.567, 5.524, 0.0], [0.0, 0.0, 48.003]], "sites_fractional": [["Ga", 0.0051, 0.5053, 0.5889], ["Ga", 0.1687, 0.833, 0.5836], ["Ga", 0.0063, 0.9989, 0.5838], ["Ga", 0.1734, 0.3381, 0.5849], ["Ga", 0.3368, 0.6663, 0.5859], ["Ga", 0.336, 0.1677, 0.585], ["Ga", 0.5062, 0.5048, 0.5835], ["Ga", 0.6758, 0.8393, 0.5869], ["Ga", 0.5016, 0.0016, 0.5837], ["Ga", 0.6671, 0.3316, 0.5844], ["Ga", 0.8363, 0.6691, 0.5805], ["Ga", 0.8406, 0.168, 0.5834], ["N", 0.1721, 0.6669, 0.5721], ["N", 0.3345, 0.0012, 0.5707], ["N", 0.1709, 0.1699, 0.5719], ["N", 0.3378, 0.5033, 0.5706], ["N", 0.5052, 0.8344, 0.5732], ["N", 0.5024, 0.3356, 0.5713], ["N", 0.6686, 0.6727, 0.5706], ["N", 0.8393, 1.0, 0.5712], ["N", 0.6717, 0.1668, 0.5709], ["N", 0.8349, 0.4982, 0.5719], ["N", 0.0057, 0.8355, 0.5687], ["N", 0.0063, 0.3383, 0.5723], ["Ga", 0.167, 0.6659, 0.5312], ["Ga", 0.3329, 1.0, 0.5304], ["Ga", 0.1674, 0.1674, 0.5308], ["Ga", 0.3336, 0.5006, 0.5304], ["Ga", 0.5007, 0.8329, 0.5313], ["Ga", 0.5003, 0.3336, 0.5306], ["Ga", 0.6663, 0.668, 0.5302], ["Ga", 0.8337, 0.9993, 0.5305], ["Ga", 0.6674, 0.1667, 0.5304], ["Ga", 0.8341, 0.4988, 0.5309], ["Ga", 0.0014, 0.8343, 0.5293], ["Ga", 0.0015, 0.3351, 0.5313], ["N", 0.0, 0.5, 0.5171], ["N", 0.1667, 0.8333, 0.5171], ["N", 0.0, 0.0, 0.5171], ["N", 0.1667, 0.3333, 0.5171], ["N", 0.3333, 0.6667, 0.5171], ["N", 0.3333, 0.1667, 0.5171], ["N", 0.5, 0.5, 0.5171], ["N", 0.6667, 0.8333, 0.5171], ["N", 0.5, 0.0, 0.5171], ["N", 0.6667, 0.3333, 0.5171], ["N", 0.8333, 0.6667, 0.5171], ["N", 0.8333, 0.1667, 0.5171], ["Ga", 0.0, 0.5, 0.4763], ["Ga", 0.1667, 0.8333, 0.4763], ["Ga", 0.0, 0.0, 0.4763], ["Ga", 0.1667, 0.3333, 0.4763], ["Ga", 0.3333, 0.6667, 0.4763], ["Ga", 0.3333, 0.1667, 0.4763], ["Ga", 0.5, 0.5, 0.4763], ["Ga", 0.6667, 0.8333, 0.4763], ["Ga", 0.5, 0.0, 0.4763], ["Ga", 0.6667, 0.3333, 0.4763], ["Ga", 0.8333, 0.6667, 0.4763], ["Ga", 0.8333, 0.1667, 0.4763], ["N", 0.1667, 0.6667, 0.4629], ["N", 0.3333, 1.0, 0.4629], ["N", 0.1667, 0.1667, 0.4629], ["N", 0.3333, 0.5, 0.4629], ["N", 0.5, 0.8333, 0.4629], ["N", 0.5, 0.3333, 0.4629], ["N", 0.6667, 0.6667, 0.4629], ["N", 0.8333, 1.0, 0.4629], ["N", 0.6667, 0.1667, 0.4629], ["N", 0.8333, 0.5, 0.4629], ["N", 0.0, 0.8333, 0.4629], ["N", 1.0, 0.3333, 0.4629], ["Ga", 0.1667, 0.6667, 0.4222], ["Ga", 0.3333, 1.0, 0.4222], ["Ga", 0.1667, 0.1667, 0.4222], ["Ga", 0.3333, 0.5, 0.4222], ["Ga", 0.5, 0.8333, 0.4222], ["Ga", 0.5, 0.3333, 0.4222], ["Ga", 0.6667, 0.6667, 0.4222], ["Ga", 0.8333, 1.0, 0.4222], ["Ga", 0.6667, 0.1667, 0.4222], ["Ga", 0.8333, 0.5, 0.4222], ["Ga", 0.0, 0.8333, 0.4222], ["Ga", 1.0, 0.3333, 0.4222], ["N", 0.0, 0.5, 0.4088], ["N", 0.1667, 0.8333, 0.4088], ["N", 0.0, 0.0, 0.4088], ["N", 0.1667, 0.3333, 0.4088], ["N", 0.3333, 0.6667, 0.4088], ["N", 0.3333, 0.1667, 0.4088], ["N", 0.5, 0.5, 0.4088], ["N", 0.6667, 0.8333, 0.4088], ["N", 0.5, 0.0, 0.4088], ["N", 0.6667, 0.3333, 0.4088], ["N", 0.8333, 0.6667, 0.4088], ["N", 0.8333, 0.1667, 0.4088], ["Ga", 0.0, 0.5, 0.3681], ["Ga", 0.1667, 0.8333, 0.3681], ["Ga", 0.0, 0.0, 0.3681], ["Ga", 0.1667, 0.3333, 0.3681], ["Ga", 0.3333, 0.6667, 0.3681], ["Ga", 0.3333, 0.1667, 0.3681], ["Ga", 0.5, 0.5, 0.3681], ["Ga", 0.6667, 0.8333, 0.3681], ["Ga", 0.5, 0.0, 0.3681], ["Ga", 0.6667, 0.3333, 0.3681], ["Ga", 0.8333, 0.6667, 0.3681], ["Ga", 0.8333, 0.1667, 0.3681], ["N", 0.1667, 0.6667, 0.3547], ["N", 0.3333, 1.0, 0.3547], ["N", 0.1667, 0.1667, 0.3547], ["N", 0.3333, 0.5, 0.3547], ["N", 0.5, 0.8333, 0.3547], ["N", 0.5, 0.3333, 0.3547], ["N", 0.6667, 0.6667, 0.3547], ["N", 0.8333, 1.0, 0.3547], ["N", 0.6667, 0.1667, 0.3547], ["N", 0.8333, 0.5, 0.3547], ["N", 0.0, 0.8333, 0.3547], ["N", 1.0, 0.3333, 0.3547], ["H", 0.3333, 1.0, 0.3335], ["H", 0.1667, 0.1667, 0.3335], ["H", 0.3333, 0.5, 0.3335], ["H", 0.5, 0.8333, 0.3335], ["H", 0.6667, 0.6667, 0.3335], ["H", 0.6667, 0.1667, 0.3335], ["H", 0.8333, 0.5, 0.3335], ["H", 0.0, 0.8333, 0.3335], ["H", 1.0, 0.3333, 0.3335], ["Ga", 0.9958, 0.4944, 0.0036], ["Ga", 0.1639, 0.8327, 0.9993], ["Ga", 0.9899, 0.9919, 0.9985], ["Ga", 0.1637, 0.3365, 0.9991], ["Ga", 0.3343, 0.6669, 0.0008], ["Ga", 0.3291, 0.1623, 0.998], ["Ga", 0.4963, 0.4988, 0.9991], ["Ga", 0.6647, 0.8328, 0.0007], ["Ga", 0.4957, 0.9986, 0.9992], ["Ga", 0.6603, 0.3286, 0.0014], ["Ga", 0.8354, 0.6635, 0.0002], ["Ga", 0.8253, 0.1624, 0.0004], ["N", 0.1647, 0.6649, 0.0125], ["N", 0.3292, 0.9986, 0.0139], ["N", 0.1605, 0.1641, 0.0103], ["N", 0.3312, 0.4981, 0.0139], ["N", 0.5011, 0.8356, 0.0137], ["N", 0.4933, 0.3312, 0.0123], ["N", 0.667, 0.665, 0.0123], ["N", 0.8291, 0.9977, 0.0136], ["N", 0.6604, 0.1637, 0.0139], ["N", 0.8294, 0.4954, 0.0149], ["N", 0.9983, 0.8315, 0.0133], ["N", 0.9949, 0.3267, 0.014], ["Ga", 0.1672, 0.6676, 0.054], ["Ga", 0.3331, 0.0002, 0.0539], ["Ga", 0.1659, 0.1662, 0.0527], ["Ga", 0.3332, 0.4996, 0.0541], ["Ga", 0.5007, 0.8347, 0.0541], ["Ga", 0.4984, 0.3329, 0.0535], ["Ga", 0.6668, 0.6663, 0.0536], ["Ga", 0.833, 0.9997, 0.0541], ["Ga", 0.6655, 0.1658, 0.0541], ["Ga", 0.8324, 0.4995, 0.0549], ["Ga", 0.0002, 0.8334, 0.0538], ["Ga", 0.9995, 0.3316, 0.0544], ["N", 0.0, 0.5, 0.0674], ["N", 0.1667, 0.8333, 0.0674], ["N", 0.0, 0.0, 0.0674], ["N", 0.1667, 0.3333, 0.0674], ["N", 0.3333, 0.6667, 0.0674], ["N", 0.3333, 0.1667, 0.0674], ["N", 0.5, 0.5, 0.0674], ["N", 0.6667, 0.8333, 0.0674], ["N", 0.5, 0.0, 0.0674], ["N", 0.6667, 0.3333, 0.0674], ["N", 0.8333, 0.6667, 0.0674], ["N", 0.8333, 0.1667, 0.0674], ["Ga", 0.0, 0.5, 0.1082], ["Ga", 0.1667, 0.8333, 0.1082], ["Ga", 0.0, 0.0, 0.1082], ["Ga", 0.1667, 0.3333, 0.1082], ["Ga", 0.3333, 0.6667, 0.1082], ["Ga", 0.3333, 0.1667, 0.1082], ["Ga", 0.5, 0.5, 0.1082], ["Ga", 0.6667, 0.8333, 0.1082], ["Ga", 0.5, 0.0, 0.1082], ["Ga", 0.6667, 0.3333, 0.1082], ["Ga", 0.8333, 0.6667, 0.1082], ["Ga", 0.8333, 0.1667, 0.1082], ["N", 0.1667, 0.6667, 0.1215], ["N", 0.3333, 1.0, 0.1215], ["N", 0.1667, 0.1667, 0.1215], ["N", 0.3333, 0.5, 0.1215], ["N", 0.5, 0.8333, 0.1215], ["N", 0.5, 0.3333, 0.1215], ["N", 0.6667, 0.6667, 0.1215], ["N", 0.8333, 1.0, 0.1215], ["N", 0.6667, 0.1667, 0.1215], ["N", 0.8333, 0.5, 0.1215], ["N", 0.0, 0.8333, 0.1215], ["N", 1.0, 0.3333, 0.1215], ["Ga", 0.1667, 0.6667, 0.1623], ["Ga", 0.3333, 1.0, 0.1623], ["Ga", 0.1667, 0.1667, 0.1623], ["Ga", 0.3333, 0.5, 0.1623], ["Ga", 0.5, 0.8333, 0.1623], ["Ga", 0.5, 0.3333, 0.1623], ["Ga", 0.6667, 0.6667, 0.1623], ["Ga", 0.8333, 1.0, 0.1623], ["Ga", 0.6667, 0.1667, 0.1623], ["Ga", 0.8333, 0.5, 0.1623], ["Ga", 0.0, 0.8333, 0.1623], ["Ga", 1.0, 0.3333, 0.1623], ["N", 0.0, 0.5, 0.1756], ["N", 0.1667, 0.8333, 0.1756], ["N", 0.0, 0.0, 0.1756], ["N", 0.1667, 0.3333, 0.1756], ["N", 0.3333, 0.6667, 0.1756], ["N", 0.3333, 0.1667, 0.1756], ["N", 0.5, 0.5, 0.1756], ["N", 0.6667, 0.8333, 0.1756], ["N", 0.5, 0.0, 0.1756], ["N", 0.6667, 0.3333, 0.1756], ["N", 0.8333, 0.6667, 0.1756], ["N", 0.8333, 0.1667, 0.1756], ["Ga", 0.0, 0.5, 0.2164], ["Ga", 0.1667, 0.8333, 0.2164], ["Ga", 0.0, 0.0, 0.2164], ["Ga", 0.1667, 0.3333, 0.2164], ["Ga", 0.3333, 0.6667, 0.2164], ["Ga", 0.3333, 0.1667, 0.2164], ["Ga", 0.5, 0.5, 0.2164], ["Ga", 0.6667, 0.8333, 0.2164], ["Ga", 0.5, 0.0, 0.2164], ["Ga", 0.6667, 0.3333, 0.2164], ["Ga", 0.8333, 0.6667, 0.2164], ["Ga", 0.8333, 0.1667, 0.2164], ["N", 0.1667, 0.6667, 0.2298], ["N", 0.3333, 1.0, 0.2298], ["N", 0.1667, 0.1667, 0.2298], ["N", 0.3333, 0.5, 0.2298], ["N", 0.5, 0.8333, 0.2298], ["N", 0.5, 0.3333, 0.2298], ["N", 0.6667, 0.6667, 0.2298], ["N", 0.8333, 1.0, 0.2298], ["N", 0.6667, 0.1667, 0.2298], ["N", 0.8333, 0.5, 0.2298], ["N", 0.0, 0.8333, 0.2298], ["N", 1.0, 0.3333, 0.2298], ["H", 0.3333, 1.0, 0.251], ["H", 0.1667, 0.1667, 0.251], ["H", 0.3333, 0.5, 0.251], ["H", 0.5, 0.8333, 0.251], ["H", 0.6667, 0.6667, 0.251], ["H", 0.6667, 0.1667, 0.251], ["H", 0.8333, 0.5, 0.251], ["H", 0.0, 0.8333, 0.251], ["H", 1.0, 0.3333, 0.251], ["Si", 0.6272, 0.9637, 0.7799], ["O", 0.7846, 0.9906, 0.7792], ["Ca", 0.3553, 0.3157, 0.8432], ["O", 0.6413, 0.5483, 0.8449], ["O", 0.4296, 0.0369, 0.7178], ["Si", 0.4915, 0.154, 0.6344], ["O", 0.0954, 0.2253, 0.701], ["Si", 0.8074, 0.1454, 0.9308], ["O", 0.541, 0.8533, 0.7555], ["O", 0.4645, 0.9975, 0.9618], ["O", 0.9638, 0.2828, 0.9252], ["Si", 0.9471, 0.0846, 0.6987], ["O", 0.9618, 0.5488, 0.7399], ["O", 0.0831, 0.965, 0.9], ["O", 0.1797, 0.4012, 0.822], ["Ca", 0.2939, 0.2346, 0.7292], ["O", 0.6854, 0.3348, 0.8647], ["O", 0.2595, 0.099, 0.6891], ["O", 0.4982, 0.1516, 0.6681], ["O", 0.3274, 0.9847, 0.916], ["O", 0.6755, 0.3448, 0.7954], ["O", 0.9581, 0.7743, 0.6631], ["Si", 0.7301, 0.6992, 0.8273], ["O", 0.465, 0.7227, 0.8536], ["Ca", 0.3657, 0.3919, 0.9136], ["O", 0.2425, 0.9405, 0.8634], ["O", 0.0729, 0.7908, 0.7153], ["O", 0.4858, 0.013, 0.6217], ["Si", 0.5965, 0.2505, 0.7681], ["O", 0.4059, 0.4875, 0.7223], ["Ca", 0.1113, 0.6797, 0.6631], ["Si", 0.1111, 0.6771, 0.7297], ["Si", 0.7052, 0.4892, 0.87], ["O", 0.6786, 0.3503, 0.9631], ["O", 0.3566, 0.1659, 0.6236], ["O", 0.8799, 0.7816, 0.751], ["Ca", 0.6103, 0.1803, 0.8277], ["O", 0.9273, 0.9362, 0.9626], ["O", 0.2249, 0.3602, 0.6229], ["Si", 0.4908, 0.663, 0.9494], ["O", 0.333, 0.1413, 0.9594], ["O", 0.8557, 0.7017, 0.8099], ["O", 0.1102, 0.5321, 0.8612], ["O", 0.8711, 0.6047, 0.8718], ["Ca", 0.0137, 0.3763, 0.7222], ["Si", 0.0136, 0.881, 0.7314], ["O", 0.2226, 0.7495, 0.7539], ["O", 0.4666, 0.6456, 0.9164], ["O", 0.6999, 0.8773, 0.6271], ["O", 0.8503, 0.3667, 0.6905], ["O", 0.8644, 0.6308, 0.9634], ["O", 0.8321, 0.4754, 0.9197], ["O", 0.6358, 0.2908, 0.6226], ["O", 0.9999, 0.5061, 0.6262], ["O", 0.1686, 0.8979, 0.8098], ["Ca", 0.9732, 0.9319, 0.7907], ["O", 0.6812, 0.0493, 0.6634], ["O", 0.7088, 0.1687, 0.9102], ["O", 0.5516, 0.9054, 0.8111], ["O", 0.5997, 0.6942, 0.8095], ["Si", 0.8039, 0.8815, 0.9402], ["O", 0.8134, 0.0065, 0.9201], ["O", 0.5559, 0.7253, 0.6899], ["Ca", 0.7272, 0.8609, 0.7349], ["Si", 0.4857, 0.5546, 0.6936], ["Si", 0.2384, 0.0178, 0.8331], ["Si", 0.069, 0.424, 0.9427], ["Si", 0.2447, 0.0276, 0.8923], ["O", 0.1382, 0.5477, 0.9212], ["O", 0.17, 0.4525, 0.7664], ["Ca", 0.5748, 0.258, 0.913], ["O", 0.8272, 0.0903, 0.7164], ["Si", 0.3589, 0.5053, 0.6345], ["O", 0.029, 0.9825, 0.622], ["O", 0.9623, 0.4561, 0.9642], ["O", 0.8451, 0.7115, 0.617], ["O", 0.3408, 0.6488, 0.8019], ["O", 0.0558, 0.5472, 0.8044], ["O", 0.6924, 0.3148, 0.7409], ["O", 0.9444, 0.9415, 0.7089], ["O", 0.3649, 0.4854, 0.6678], ["O", 0.1795, 0.8579, 0.9611], ["O", 0.5928, 0.0963, 0.7775], ["Ca", 0.4774, 0.8451, 0.6575], ["O", 0.3088, 0.8849, 0.6719], ["Ca", 0.3248, 0.9734, 0.7635], ["Si", 0.3243, 0.9923, 0.9503], ["O", 0.4379, 0.2141, 0.7634], ["Ca", 0.9651, 0.7313, 0.9163], ["Ca", 0.1758, 0.1695, 0.6546], ["O", 0.6499, 0.8052, 0.9592], ["Ca", 0.3511, 0.6435, 0.7448], ["O", 0.4901, 0.5224, 0.9607], ["Ca", 0.6648, 0.1531, 0.7061], ["Ca", 0.9645, 0.0365, 0.8698], ["Ca", 0.9011, 0.3813, 0.8858], ["Ca", 0.6298, 0.7031, 0.8831], ["O", 0.5085, 0.5334, 0.6218], ["O", 0.1304, 0.0062, 0.7505], ["O", 0.9146, 0.0499, 0.6646], ["O", 0.5923, 0.4708, 0.8945], ["Si", 0.1773, 0.51, 0.7975], ["O", 0.7842, 0.129, 0.9638], ["O", 0.1631, 0.3833, 0.962], ["Si", 0.8261, 0.477, 0.9523], ["O", 0.6141, 0.5255, 0.6873], ["Si", 0.7867, 0.0301, 0.6438], ["Si", 0.9951, 0.8245, 0.6316], ["Si", 0.359, 0.0308, 0.6882], ["Ca", 0.8706, 0.539, 0.781], ["Ca", 0.7765, 0.4938, 0.7112], ["O", 0.3966, 0.1427, 0.8281], ["O", 0.792, 0.8298, 0.849], ["Ca", 0.8314, 0.3246, 0.6471], ["O", 0.346, 0.6438, 0.6256], ["O", 0.1276, 0.8103, 0.621], ["Si", 0.4845, 0.7391, 0.8204], ["O", 0.1426, 0.0909, 0.8381], ["O", 0.1669, 0.6086, 0.7064], ["O", 0.3424, 0.1965, 0.8898], ["O", 0.9898, 0.2553, 0.8625], ["O", 0.2654, 0.4178, 0.8739], ["Ca", 0.7141, 0.6921, 0.6547], ["Si", 0.1318, 0.3979, 0.8548], ["Ca", 0.3012, 0.6548, 0.8885], ["O", 0.3756, 0.6879, 0.964], ["O", 0.8581, 0.1583, 0.6215], ["O", 0.7874, 0.7667, 0.9183], ["Ca", 0.0504, 0.6889, 0.8372]]}, "definitions": "The barrier for holes is the channel's valence edge less the insulator's, and that for electrons is the insulator's conduction edge less the channel's. By our own rule, the glass's valence edge passes over one filled level for every 20 anions, which in oxides usually puts it 0.2 to 0.7 eV under the highest, and with nitrogen can put it further. Its conduction edge passes over up to as many empty levels that are spread over fewer than ten atoms.", "run_times": ["r²SCAN and HSE06 on the channel's crystal (4 atoms): 11 s on 16 vCPUs (Intel Xeon).", "melt, quench and vibrations of the glass with PET-MAD, 6 runs (115 atoms): 2,171 to 2,565 s each on 4 vCPUs (AMD EPYC).", "r²SCAN relaxation of the glass in the DFT code, 6 runs (115 atoms): 167 to 772 s each on 16 vCPUs (AMD EPYC, Intel Xeon).", "levels of the glass in the DFT code, once with HSE06 and twice with dielectric-dependent PBE0, 6 runs (115 atoms): 275 to 864 s each on 16 vCPUs (AMD EPYC, Intel Xeon).", "melt and quench of the insulator on the channel with PET-MAD, 10 runs (297 atoms): 1,211 to 1,948 s each on 16 vCPUs (AMD EPYC).", "r²SCAN relaxation of the stack in the DFT code, 10 runs (387 atoms): 378 to 1,116 s each on 16 vCPUs (AMD EPYC, Intel Xeon)."]}